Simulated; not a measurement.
{"formula": "SiOF2", "space_group": "Pnna", "property": "Seebeck coefficient against doping and temperature", "of": {"carriers": "electrons"}, "method": {"name": "Boltzmann equation at a constant relaxation time, on HSE06's bands with spin–orbit coupling, as our own script fitted them to its levels and r²SCAN's", "program": "The DFT code and BoltzTraP2 26.3.1", "known_error": "In our only tests with gaps over 1 eV in r²SCAN, on three oxides and TiCoSb, whose gaps reach 2.2 eV, it fell short of all 14 measured coefficients, typically by a third. Our checks add no k-points between the lines that a note describes, so a value can occasionally be off by several times what they show, above all where many bands cross near an edge, as in a supercell."}, "notes": ["Each mass is that of one parabolic band with as many electrons and the same conductivity or Seebeck coefficient.", "The values without an axis are for grains of all orientations side by side.", "While one sign of carrier conducts, the coefficient depends on how the relaxation time changes with energy, and not on its length. The second set of values has scattering in proportion to the density of states, which in doped crystals missed measurements by more, nearly always falling short, and sometimes had the wrong sign.", "The highest power factor is sought among the dopings of 10¹⁷ to 10²¹ per cm³ that give the coefficient the carriers' own sign, and leave the Fermi level within 0.5 eV of the gap.", "Doping only moves the Fermi level in the static crystal's bands, which is crude at 10²¹ per cm³. Phonon drag and polarons are left out, and whether the crystal can be so doped or so heated isn't calculated.", "The remaining notes are on the crystal's structure and ground state.", "The gap of a halide in r²SCAN+rVV10 is typically 25 to 35% too narrow, by our tests."], "caution": "Some of these results are doubtful; see the notes after them.", "structure": {"cell": {"a": 4.6, "b": 4.613, "c": 12.118}, "sites": [["Si", "4c", 0.25, 0, 0.1745], ["O", "4d", 0.1063, 0.25, 0.25], ["F", "8e", 0.0107, 0.6431, 0.3994]], "relaxed_in": "r²SCAN+rVV10", "starting_structure": "a calculated one from the Alexandria database"}, "values": {"net_doping_per_cm3": [1e+18, 1e+19, 1e+20, 1e+21], "seebeck_coefficient_microvolt_per_K": {"300 K": [-434, -241, -83, null], "600 K": [-524, -327, -147, null], "900 K": [-577, -380, -192, null]}, "seebeck_coefficient_with_scattering_by_density_of_states_microvolt_per_K": {"300 K": [-389, -200, -58, null], "600 K": [-478, -283, -110, null], "900 K": [-530, -334, -151, null]}, "seebeck_coefficient_by_axis_microvolt_per_K": {"a": {"300 K": [-433, -240, -84, null], "600 K": [-523, -327, -146, null], "900 K": [-576, -379, -191, null]}, "b": {"300 K": [-434, -241, -84, null], "600 K": [-524, -327, -146, null], "900 K": [-577, -379, -191, null]}, "c": {"300 K": [-433, -241, -83, null], "600 K": [-524, -328, -148, null], "900 K": [-578, -381, -193, null]}}, "conductivity_over_relaxation_time_1e18_per_ohm_m_s": {"300 K": [0.045, 0.45, 4.4, null], "600 K": [0.044, 0.44, 4.4, null], "900 K": [0.044, 0.44, 4.3, null]}, "conductivity_over_relaxation_time_by_axis_1e18_per_ohm_m_s": {"a": {"300 K": [0.043, 0.43, 4.3, null], "600 K": [0.043, 0.43, 4.2, null], "900 K": [0.042, 0.42, 4.2, null]}, "b": {"300 K": [0.047, 0.47, 4.7, null], "600 K": [0.047, 0.47, 4.6, null], "900 K": [0.046, 0.46, 4.6, null]}, "c": {"300 K": [0.043, 0.43, 4.2, null], "600 K": [0.042, 0.42, 4.2, null], "900 K": [0.042, 0.42, 4.2, null]}}, "fermi_level_above_the_conduction_band_bottom_eV": {"300 K": [-0.06, 0.0, 0.12, null], "600 K": [-0.18, -0.06, 0.1, null], "900 K": [-0.32, -0.14, 0.07, null]}, "conductivity_mass_in_electron_masses": {"300 K": [0.63, 0.63, 0.64, null], "600 K": [0.64, 0.64, 0.65, null], "900 K": [0.65, 0.65, 0.65, null]}, "seebeck_mass_in_electron_masses": {"300 K": [0.63, 0.63, 0.63, null], "600 K": [0.63, 0.63, 0.64, null], "900 K": [0.64, 0.64, 0.64, null]}, "highest_power_factor_over_relaxation_time_1e10_W_per_m_K2_s": {"300 K": 3.4, "600 K": 9.5, "900 K": 17}, "doping_at_that_power_factor_per_cm3": {"300 K": 5e+19, "600 K": 1e+20, "900 K": 2e+20}, "seebeck_coefficient_at_that_power_factor_microvolt_per_K": {"300 K": -128, "600 K": -125, "900 K": -132}, "gap_of_these_bands_eV": 8.41}, "ground_state": {"method": "r²SCAN+rVV10", "program": "dft", "energy_above_hull_meV_per_atom": 63, "magnetic_order": "none"}, "notes_on_the_results": {"notes": ["The bands are r²SCAN's, corrected by a fit to HSE06's own levels at 41 k-points. Near the edges the fit misses a point that is left out of it by about 1 meV, on average.", "The bands have a gap of 8.41 eV, against a gap of 7.27 eV in r²SCAN with spin–orbit coupling.", "The sums count the calculated bands' states within 1.2 eV of the band edges, with BoltzTraP2's limit on the Fermi function's argument (fd._FD_XMAX) set to 60. For the second set, our script finds the mean squared velocity at each energy in bins of 0.005 meV, on up to eight randomly shifted k-meshes.", "BoltzTraP2 interpolated the bands from 266 k-points that symmetry leaves distinct, and misses further points near the edges by about 1 meV. The crystal's lattice planes lie up to 12.1 Å apart, so each k-point near a band edge was put on a line of 12 across the zone, at right angles to those planes. As a check, the sums were repeated with lines of half as many, and with a Fourier series that is smoother from one line to the next, each time with other random shifts. That changes the given tables of Seebeck coefficients and conductivities by 3% or less, with a coefficient's size taken as at least 86 μV/K and at most 500.", "A null Seebeck coefficient at one doping is where the Fermi level would lie over 0.5 eV beyond the gap, which wasn't calculated.", "The remaining notes are on the crystal's structure and ground state.", "The crystal lies 63 meV per atom above another structure of this formula, one from our own calculations in space group P2_12_12_1."]}, "run_times": {"this_property": ["r²SCAN single point, 2 runs (16 atoms): 7 s (32 k-points) and 14 s (168 k-points) on 4 vCPUs (AMD EPYC).", "r²SCAN single point with band energies (16 atoms, 32 k-points, bands at 69 k-points): 9 s on 16 vCPUs (AMD EPYC).", "r²SCAN single point with band energies (16 atoms, 32 k-points, bands at 4 k-points): 9 s on 4 vCPUs (AMD EPYC).", "r²SCAN+SOC single point with band energies, 4 runs (16 atoms, 32 k-points): from 9 s (bands at 8 k-points) to 18 s (bands at 46 k-points) on 16 vCPUs (Intel Xeon), summing to 53 s.", "Gaussian-process model of a hybrid's correction to the bands, 3 runs: 1 s each on 4 vCPUs (Intel Xeon), summing to 3 s.", "HSE06+SOC single point with band energies, 2 runs (16 atoms, 18 k-points, light settings): 95 s (bands at 15 k-points) and 2.0 min (bands at 18 k-points) on 16 vCPUs (Intel Xeon).", "r²SCAN+SOC single point with band energies, 2 runs (16 atoms, 32 k-points): 24 s (bands at 92 k-points) and 44 s (bands at 93 k-points) on 16 vCPUs (Intel Xeon).", "BoltzTraP2, band interpolation and Boltzmann transport, 3 runs (16 atoms, 8 bands): from 10 s (188 irreducible k-points) to 12 s (266 irreducible k-points) on 4 vCPUs (AMD EPYC), summing to 33 s.", "Together these used 96 vCPU-minutes."]}}